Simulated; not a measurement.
{"formula": "Ca4IrPd", "space_group": "C2/c", "property": "plasma frequency and Fermi velocity", "method": {"name": "r²SCAN", "program": "The DFT code and BoltzTraP2 26.3.1", "known_error": "In our tests on 28 metals, its plasma frequencies missed the measured ones by 13% in the median and were mostly too high, most of all in the magnets Fe and FeSn, at 1.7 and 2.6 times the measured."}, "notes": ["BoltzTraP2 interpolated the bands from 490 irreducible k-points. The sums over the Fermi surface are at 300 K, without spin–orbit coupling. The plasma frequency is Drude's, unscreened. All electrons are taken to have one mean free path λ, which isn't calculated. Correlations that make electrons heavier are left out."], "structure": {"cell": {"a": 9.165, "b": 13.411, "c": 6.336, "beta": 122.87}, "sites": [["Ca", "8f", 0.1227, 0.173, 0.0914], ["Ca", "8f", 0.2031, 0.44, 0.2705], ["Ir", "4e", 0, 0.0019, 0.25], ["Pd", "4e", 0, 0.638, 0.25]], "relaxed_in": "r²SCAN", "starting_structure": "a calculated one from the Alexandria database"}, "values": {"plasma_frequency_eV": 2.7, "rms_fermi_velocity_1e5_m_per_s": 4.34, "resistivity_times_mean_free_path_1e-16_ohm_m2": 31.0, "lowest_plasma_frequency_eV": 2.12, "highest_plasma_frequency_eV": 3.52, "resistivity_times_mean_free_path_along_best_axis_1e-16_ohm_m2": 19.9, "resistivity_times_mean_free_path_along_worst_axis_1e-16_ohm_m2": 43.7}, "ground_state": {"method": "r²SCAN", "program": "dft", "energy_above_hull_meV_per_atom": 5, "magnetic_order": "none"}, "notes_on_the_results": {"notes": ["The plasma frequency is 3.52 eV at 5° from c, 2.23 along b and 2.12 at 5° from the normal to the bc plane, with a root mean square of 2.70. On their own k-mesh, these sums have 0.40 states per eV and atom at the Fermi level.", "The resistivity times λ is 19.9 × 10⁻¹⁶ Ω m² at 5° from c, 42.4 along b and 43.7 at 5° from the normal to the bc plane, with a harmonic mean of 31.0."]}, "run_times": {"this_property": ["r²SCAN single point with band energies, 5 runs (12 atoms, 150 k-points): from 14 s (bands at 74 k-points) to 32 s (bands at 490 k-points) on 16 vCPUs (AMD EPYC), summing to 2.0 min.", "BoltzTraP2, band interpolation and Boltzmann transport, 3 runs (12 atoms, 6 bands): from 2 s (74 irreducible k-points) to 3 s (490 irreducible k-points) on 4 vCPUs (AMD EPYC), summing to 7 s.", "Together these used 32 vCPU-minutes."]}}